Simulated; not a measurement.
{"formula": "Sr3GaP3", "space_group": "Cmce", "property": "spin–orbit splittings at the band edges", "method": {"name": "r²SCAN with spin–orbit coupling", "program": "dft", "known_error": "In our tests on 11 semiconductors with no atom heavier than tellurium, r²SCAN's split-off energies were typically 5% under the measured ones (in Carrier and Wei, arXiv:cond-mat/0403409), while its gaps are usually too narrow, and its spin splittings have had only one test against measurement (Sakano et al., arXiv:1205.3005)."}, "notes": ["The bands, and so the gap, were made self-consistent with spin–orbit coupling, with no atom moved.", "The crystal has an inversion, which with time reversal keeps every level twofold, so no band's spins are split."], "caution": "The crystal's structure or ground state is in some doubt; see the notes after the results.", "values": {"r²SCAN_gap_without_the_coupling_eV": 1.01, "r²SCAN_gap_with_the_coupling_eV": 1.0, "valence_top_at": "Γ", "conduction_bottom_at": "Γ", "valence_spin_splitting_meV": 0, "valence_spin_splitting_coefficient_α_eV_Å": 0, "conduction_spin_splitting_meV": 0, "conduction_spin_splitting_coefficient_α_eV_Å": 0}, "structure": {"cell": {"a": 18.733, "b": 6.382, "c": 12.385}, "sites": [["Sr", "8f", 0, 0.1781, 0.1492], ["Sr", "16g", 0.1764, 0.1901, 0.8692], ["Ga", "8d", 0.4138, 0, 0], ["P", "8f", 0, 0.2042, 0.3983], ["P", "16g", 0.1588, 0.2044, 0.6199]], "relaxed_in": "r²SCAN+rVV10", "starting_structure": "a measured one from the Crystallography Open Database"}, "ground_state": {"method": "r²SCAN+rVV10", "program": "dft", "energy_above_hull_meV_per_atom": 0, "magnetic_order": "none"}, "notes_on_the_results": {"notes": ["Without the coupling, neither edge is a threefold level that lies clear of the other bands, so no split-off energy is given.", "The remaining notes are on the crystal's structure and ground state.", "Learned potentials relaxed some other structures of this formula and put them higher, and DFT didn't calculate them, so one may still be lower.", "At its size, the gap in r²SCAN+rVV10 is typically 20 to 40% too narrow, by our tests, and can be under half the real one."]}, "run_times": {"this_property": ["r²SCAN single point (28 atoms, 12 k-points): 9 s on 4 vCPUs (AMD EPYC).", "r²SCAN single point (28 atoms, 48 k-points): 8 s on 16 vCPUs (AMD EPYC).", "r²SCAN single point with band energies (28 atoms, 12 k-points, bands at 31 k-points): 15 s on 16 vCPUs (AMD EPYC).", "r²SCAN single point with band energies (28 atoms, 12 k-points, bands at 4 k-points): 13 s on 4 vCPUs (AMD EPYC).", "r²SCAN+SOC single point with band energies (28 atoms, 12 k-points, with a search for the band edges over many further k-points): 33 s on 16 vCPUs (AMD EPYC).", "Together these used 16 vCPU-minutes."]}}